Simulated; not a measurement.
{"formula": "Sn2SeS3", "space_group": "P-1", "property": "band gap", "method": {"name": "HSE06, without phonons or spin–orbit coupling, but for the values that name the coupling", "program": "dft", "known_error": "In our tests on 150 semiconductors to which it gave 1 to 4 eV, HSE06 missed the measured gap by 0.3 eV on average, and was up to about 1 eV too narrow in ionic ones."}, "notes": ["HSE06's band edges were sought on its k-mesh, at points where the ground state's bands lie at or near their edges, and where its own levels pointed to a narrower gap. So a place that symmetry doesn't fix is usually taken from those bands, and is only rough.", "The change that spin–orbit coupling makes to the gap is from HSE06 made self-consistent with it.", "Coordinates of k are in the reciprocal axes of the conventional cell."], "values": {"band_gap_eV": 1.61, "gap_type": "indirect", "valence_top_at": "near k = (0.1, 0.38, −0.28)", "conduction_bottom_at": "zone-boundary point k = (0.5, 0, 0)", "least_direct_gap_eV": 1.7, "least_direct_gap_at": "zone-boundary point k = (0.5, 0, 0)", "band_gap_with_spin_orbit_eV": 1.57, "least_direct_gap_with_spin_orbit_eV": 1.66}, "structure": {"cell": {"a": 6.5, "b": 7.401, "c": 7.402, "alpha": 60.02, "beta": 89.59, "gamma": 73.06}, "sites": [["Sn", "2i", 0.0007, 0.2488, 0.0018], ["Sn", "2i", -0.001, 0.2479, 0.5], ["Se", "2i", 0.2623, 0.4941, 0.3756], ["S", "2i", 0.2363, 0.0038, 0.8712], ["S", "2i", 0.2366, 0.5037, 0.872], ["S", "2i", 0.2374, 0.0038, 0.3722]], "relaxed_in": "r²SCAN+rVV10", "starting_structure": "a calculated one from the Open Quantum Materials Database"}, "ground_state": {"method": "r²SCAN+rVV10", "program": "dft", "energy_above_hull_meV_per_atom": 8, "band_gap_eV": 1.1, "band_gap_with_spin_orbit_eV": 1.09, "magnetic_order": "none"}, "run_times": {"this_property": ["HSE06 single point with band energies (12 atoms, 4×4×4 k-mesh, bands at 3 k-points): 27 s on 32 vCPUs (AMD EPYC).", "HSE06 single point with band energies (12 atoms, 18 k-points, bands at 2 k-points): 17 s on 16 vCPUs (AMD EPYC).", "HSE06+SOC single point with band energies (12 atoms, 18 k-points, bands at 2 k-points): 92 s on 16 vCPUs (AMD EPYC).", "Together these used 43 vCPU-minutes."]}}